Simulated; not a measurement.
{"fragment": "AlI3", "formula": "AlI3", "covered_by": "CH3*, 12 in the cell, or 8.8 a nm²", "face": "γ-TiAl(110)", "about": "Part of a network of reactions for the thermal atomic layer deposition of TiAl on itself. The slab was cut from the crystal at rev-vdW-DF2's lattice (a = 2.808, c = 4.064 Å), and is 8.4 Å thick, with its lowest 57% of atoms held and Al outermost. Its indices are those of the usual four-atom cell, whose a is √2 times that one. In rev-vdW-DF2 it had the lowest surface energy, by only 1 to 3%, of 8 endings of 5 low-index faces that aren't polar, each in its smallest cell, at chemical potentials midway between those of the film's equilibria with its two neighbouring solids. In rev-vdW-DF2's tests of this slab with Cl, CO and an adatom, a finer k-mesh than the energies' moved an energy of adsorption by up to 0.02 eV (1.3%), a wider cell (where the site was the same) by 0.02 eV (1.4%), and more held layers by 0.09 eV (6.0%), where the percentages are of those energies' mean size. The film is taken to be this form of the crystal, though it may grow in another, or be amorphous. The clean slab has no moment in rev-vdW-DF2, but r²SCAN+rVV10 has a magnetic state that is 5 meV an atom lower, which isn't used.", "method": "Plane-wave PAW DFT in our DFT code. rev-vdW-DF2 made the structures and vibrations, from starts that learned potentials proposed, and r²SCAN+rVV10, optB88-vdW and RPBE are single points on those structures. optB88-vdW is close kin to rev-vdW-DF2, so their agreement shows little. RPBE has no dispersion, so it binds large fragments too weakly, to the slab and to each other. A star marks what is adsorbed. Energies are electronic, with no zero-point energy unless they say so. PET-MAD ran with D3 dispersion. The slab is Al48Ti36, with its lowest 48 atoms held, in a cell of 1.37 nm² by 27.5 Å, with a dipole correction. Its k-mesh is 2×2 shifted for structures and 3×3 for energies, which are extrapolated from a Gaussian smearing of 0.2 eV. Each energy had a search for lower electronic states. rev-vdW-DF2's also tested for a magnet, and the other methods have spin only where it found one. In a bond or a structure the slab's atoms are marked (s) and the layer's (l), and z is from the slab's highest atom under the layer alone. Atoms count as bonded within 1.22 times the sum of their covalent radii plus 0.1 Å, and hollows of different stacking aren't told apart. Wavenumbers are with the slab held still, so by the reduced mass the stretch of a bond to one of its atoms is too low, by up to about half where that atom is much the lighter. The layer is held still too, so the stretch of a heavy atom's bond to one of its light atoms can be several times too low. The layer's copies are spectators, and whatever the equation names is added to them. Every structure has that same count, which stay whole on the slab but are arranged anew, and its energy is taken against the layer alone, as its own search arranged it, which needn't be the lowest way. What is added can squeeze the spectators into the rest of a small cell, which can cost more than on a wide face at this coverage. Only a metal atom that is added, bare or in a complex, may bond to spectators, and not if one of its ligands is their like. Any other bond to one counts as another species, and so as another step. Whether such a layer would form, or last at a process's temperature, isn't tested here.", "the_layer_alone_in_rev-vdW-DF2": {"copies_by_their_bonds": {"C to 1 Al": 10, "C to 1 Al and 2 Ti; H to 1 Ti (×2)": 2}, "it_rebuilds_the_face": "It moves atoms of the slab by up to about 1.5 Å."}, "known_errors": ["Against 9 binding energies of H, O and small molecules on Ru, Rh and Ir, derived from measurements, the mean absolute error was 0.33 eV (29% of the mean size) in rev-vdW-DF2, 0.49 (43%) in r²SCAN+rVV10, 0.33 (29%) in optB88-vdW and 0.29 (25%) in RPBE. In rev-vdW-DF2, all of them were too strong. RPBE's error is mostly that of NH₃ and two alkanes, which it binds too weakly or not at all. In rev-vdW-DF2, 7 differences between them of over 0.2 eV (0.61 on average) were 25% off, and 100% had the right sign. So rev-vdW-DF2 missed our pass mark (0.2 eV and 25%, with differences under 50% off and 85% right in sign). Trends between faces are barely tested. No measured case had a halogen, a precursor or a large ligand, or was on Mo or a compound.", "In all 26 whole reactions that were checked against tabulated enthalpies (of metal halides, carbonyls and RuO₄), all four methods put the way from the gaseous precursor to the film too far uphill, by a mean 1.6 to 1.9 eV a molecule (47% to 57% of the mean size). Their spread doesn't show this error, and how it's shared among the steps is unknown.", "That check is of clean faces. Among spectators only two values were checked, water's binding among O on Ru and CO's barrier to burning among O on Rh (with 0.44 of a layer, against the measured 0.5), and the mean absolute error was 0.18 eV (20% of the mean size) in rev-vdW-DF2, 0.33 (37%) in r²SCAN+rVV10, 0.18 (21%) in optB88-vdW and 0.27 (30%) in RPBE. These are too few for a pass.", "A lower arrangement may exist. A fragment that is no step's reactant has seldom had such a start.", "Of 161 random states and tops on covered faces, a search twice as long from another seed found one lower by over 0.1 eV for 29 (18%), by 1.12 eV at most, and only a higher one for 25. It found one for 1 of the 2 that had none.", "In 14 random cases with no spin in the narrower cells, VASP's r²SCAN+rVV10 gave the saddles' heights over their two ends within 0.008 eV of this program's on average (1.0% of their mean size), and 0.04 eV at worst."], "search": "The learned potential PET-MAD relaxed 112 starts, and then 112 changes to the lowest. The starts brought the free molecule down onto the layer or into a hole in it, or took its poses from the clean face, so a lower form may lie behind a barrier. Some were set aside, as two spectators came within bonding distance (34 starts); one of the slab's atoms left its site (10 starts); a spectator rose out of contact with the slab (10 starts); it broke up (2 starts). Another learned potential relaxed the lowest again. DFT relaxed 6 of the proposed structures.", "reaction": "AlI3(g) → AlI3*", "its_energy_eV": {"covered": {"rev-vdW-DF2": -0.89, "r²SCAN+rVV10": -1.09, "optB88-vdW": -0.84, "RPBE": 1.37, "range": "2.46 eV, 235% of their mean size (0.25 eV without RPBE)", "signs": "differ, but only by RPBE's"}}, "entrance": "PET-MAD pressed the molecule through the layer onto the slab and lifted it off in several ways, and DFT relaxed only the highest point of the lowest one or two, with the height of its centre held and springs that keep its bonds from stretching far, which can raise it. A point whose layer then moved by over 0.8 Å is passed over, so the easiest way in may be lower. It lay 5.3 Å from the slab, and at -0.32 eV against the free molecule in rev-vdW-DF2. So no clear barrier over the gas was seen, but the potential may hide one further in. The layer moved by up to 0.4 Å in that relaxation, so a point further in may lie higher.", "in_rev-vdW-DF2": {"bonded": "Al to 1 Al; I to 1 Al", "bonds_to_the_slab_Å": {"Al1–Al(s)": [2.66], "I4–Al(s)": [2.85]}, "own_bonds_Å": {"Al1–I2": 2.56, "Al1–I3": 2.57, "Al1–I4": 2.69}, "bader_charge_e": -0.78, "bader_charges_e": {"Al1": 1.25, "I2": -0.68, "I3": -0.67, "I4": -0.67}, "work_function_eV": {"the_layer_alone": 4.75, "with_it": 5.14}, "wavenumbers_cm-1": "25 38 42 51 54 74 76 81 107 242 303 323", "to_the_nearest_spectators_Å": ["I3–H(l) 2.88", "I4–H(l) 2.88", "Al1–H(l) 2.89"], "structure_Å": "Al1 0.00 0.00 2.04; I2 -0.98 1.97 3.34; I3 -0.11 -2.06 3.57; I4 2.65 0.42 2.07; Al(s) -0.70 0.05 -0.53; Al(s) 3.28 0.13 -0.70; H(l) 0.64 -2.84 0.90; H(l) 4.12 -2.06 2.16; H(l) -2.59 0.04 0.77"}, "notes": ["On the clean face it relaxed to AlI2* + I*."], "doubts": ["Some of these results are doubtful; see the notes after them."], "notes_on_the_results": {"doubts": ["AlI3*, with the layer, moves an atom of the slab by about 1.97 Å, so it doesn't simply lie on the face as that was cut.", "In rev-vdW-DF2 1 of 6 starts of AlI3* didn't stay as they were. The lowest of those moved an atom of the surface by 2.3 Å, 0.08 eV above the given state.", "On PET-MAD 13 of 112 starts of AlI3* broke up, so it may split where it reaches the slab, as most of those starts put it in a ready hole in the layer. Its state is only the lowest that stayed whole.", "The layer itself may not last. In rev-vdW-DF2 a structure of it in which one of the slab's atoms left its site lay 0.18 eV lower, and was set aside."]}, "run_times": ["a search for a fragment's layers with the learned potential PET-MAD (172 atoms): 9,040 s on 16 vCPUs (AMD EPYC).", "anneals by molecular dynamics, and relaxations with a learned potential, and not DFT (132 atoms): 129 s on one shared H100.", "relaxations with a learned potential, and not DFT, 2 runs (132 to 136 atoms): 1 to 3 s each on one shared H100.", "rev-vdW-DF2 relaxation of a slab in our DFT code, 11 runs (132 to 136 atoms): 113 to 480 s each on 16 vCPUs (AMD EPYC, Intel Xeon).", "rev-vdW-DF2 single point on a slab in our DFT code, with a search for lower electronic states, 8 runs (132 to 136 atoms): 31 to 1,133 s each on 16 vCPUs (AMD EPYC, Intel Xeon).", "a search for a fragment's poses with the learned potential PET-MAD (88 atoms): 600 s on 16 vCPUs (AMD EPYC).", "a search for a fragment's poses among spectators with the learned potential PET-MAD (136 atoms): 3,923 s on 16 vCPUs (Intel Xeon).", "r²SCAN+rVV10 single point on a slab in our DFT code, with a search for lower electronic states, 4 runs (132 to 136 atoms): 213 to 878 s each on 16 vCPUs (AMD EPYC, Intel Xeon).", "optB88-vdW single point on a slab in our DFT code, with a search for lower electronic states, 4 runs (132 to 136 atoms): 51 to 195 s each on 16 vCPUs (AMD EPYC, Intel Xeon).", "RPBE single point on a slab in our DFT code, with a search for lower electronic states, 4 runs (132 to 136 atoms): 41 to 117 s each on 16 vCPUs (AMD EPYC, Intel Xeon).", "rev-vdW-DF2 force constants of an adsorbate by finite differences in our DFT code (136 atoms): 563 s on 16 vCPUs (Intel Xeon).", "rev-vdW-DF2 relaxation with a molecule's height held in our DFT code, with the learned potential PET-MAD choosing the steps, 2 runs (136 atoms): 142 to 177 s each on 16 vCPUs (AMD EPYC)."]}